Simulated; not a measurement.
{"formula": "Li5NBr2", "space_group": "Immm", "property": "surface energy and band edges", "of": {"face": "(0 1 1)", "termination": "LiBr, with Li at 1.25 Å beneath it as cut"}, "method": {"name": "r²SCAN on a slab, with HSE06 for the band edges that are marked so", "program": "dft", "known_error": "In our tests on ten faces, ionisation energies were on average 0.4 eV off in HSE06 and 0.8 in r²SCAN, and up to 1.1 and 1.7 too low (MgO), and seven faces' affinities 0.3 and 0.4 eV off on average, and up to 0.9 and 1.2; the surface energy is untested."}, "notes": ["The band edges are the crystal's own, and leave out the face's states in the gap.", "The cut breaks 15.6 Li–Br (2.67 Å) bonds per nm², for the two new faces together.", "The slab is bare and stoichiometric. A learned potential (PET-OMat) chose its cut and starting positions, from which r²SCAN relaxed it, with its middle held. A reconstruction may have been missed.", "The remaining notes are on the crystal's structure and ground state.", "The gap in r²SCAN is typically 20 to 30% too narrow, by our tests."], "values": {"surface_energy_J_per_m2": 0.32, "ionisation_energy_eV": 4.04, "electron_affinity_eV": 1.31, "ionisation_energy_hse06_eV": 4.6, "electron_affinity_hse06_eV": 1.26, "gap_at_face_eV": 2.44, "empty_surface_states_below_conduction_bottom_eV": 0.29, "tensile_surface_stress_averaged_over_directions_N_per_m": 0.2, "outer_atoms_move_out_from_slab_middle_A": {"Br": -0.03, "Li": -0.14}}, "structure": {"cell": {"a": 3.891, "b": 6.02, "c": 11.733}, "sites": [["Li", "2a", 0, 0, 0], ["Li", "8l", 0, 0.2836, 0.3807], ["N", "2b", 0, 0.5, 0.5], ["Br", "4j", 0.5, 0, 0.3259]], "relaxed_in": "r²SCAN", "starting_structure": "a calculated one from the Materials Project", "slab": {"atoms": 32, "thickness_A": 21.4, "surface_cell": {"a": 3.89, "b": 6.87, "gamma": 73.6}}}, "ground_state": {"method": "r²SCAN", "program": "dft", "energy_above_hull_meV_per_atom": 0, "magnetic_order": "none"}, "notes_on_the_results": {"notes": ["The remaining notes are on the crystal's structure and ground state.", "An estimate puts this formula's other structure higher. It rests on a stored DFT result in the DFT code's r²SCAN+rVV10, shifted by a fit to the scale of the DFT code's r²SCAN. Only the shift depends on a structure that a learned potential relaxed."]}, "run_times": {"this_property": ["The learned potential PET-OMat, first guess at the structure, which DFT may not use (8 atoms): 8 s on 4 vCPUs (AMD EPYC).", "The learned potential PET-OMat, screening and relaxations of candidate slabs, 3 runs (at most 128 atoms): from 41 s (1 face) to 5.5 min (13 faces) on 16 vCPUs (AMD EPYC), summing to 7.8 min.", "r²SCAN relaxation in a fixed cell, 6 runs (cell with vacuum): from 6 s (24 atoms, 15 k-points, 2 steps) to 13 s (72 atoms, 6 k-points, 5 steps) on 16 vCPUs (AMD EPYC), summing to 51 s.", "r²SCAN single point, 9 runs: from 10 s (8 atoms, 90 k-points) to 43 s (32 atoms, 24 k-points, cell with vacuum) on 4 vCPUs (Intel Xeon), summing to 3.6 min.", "r²SCAN single point, 3 runs (cell with vacuum): from 6 s (32 atoms, 18 k-points) to 15 s (72 atoms, 8 k-points) on 16 vCPUs, summing to 34 s.", "r²SCAN single point with band energies, 3 runs (cell with vacuum): from 9 s (32 atoms, 24 k-points, bands at 26 k-points) to 26 s (72 atoms, 8 k-points, bands at 14 k-points) on 16 vCPUs (AMD EPYC), summing to 51 s.", "r²SCAN single point with band energies, 2 runs (8 atoms, bands at 1 k-point): 6 s (48 k-points) and 7 s (72 k-points) on 4 vCPUs (Intel Xeon).", "HSE06 single point with band energies (8 atoms, 72 k-points, bands at 1 k-point): 6 s on 16 vCPUs (Intel Xeon).", "HSE06 single point, 3 runs (cell with vacuum): from 16 s (24 atoms, 8 k-points) to 21 s (48 atoms, 4 k-points) on 16 vCPUs (AMD EPYC), summing to 55 s.", "Together these used 3.2 vCPU-hours.", "These runs were for 3 cuts of its faces together."]}}